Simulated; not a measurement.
{"formula": "Mn3FeN", "space_group": "Pm-3m", "property": "magnetic ground state among collinear orders", "method": {"name": "r²SCAN", "program": "dft", "known_error": "On metals of V to Ni other than oxides and halides in our tests, it told rightly whether a magnet has a net moment or is an antiferromagnet in 82 of 96, made strong magnets' net moments 14% too large on average, and gave moments to 13 of 22 that have no magnetic order. Its competing phases and elements may have used any of our builds. Put on one zero, their energies agreed within 0.13 meV per atom in nine of ten, but about one magnetic run in fifty ended in another state."}, "notes": ["The moments are spins alone, and a site's is that within a sphere whose radius is about 0.4 of its atom's shortest bond.", "Plain r²SCAN's moments in the antiferromagnetic metals that we tested were about right where the measured ones are large, but 1 to 2 μB too high where those are about 2 μB or less. Plain r²SCAN also gives moments, small or large, to many metals that have no magnetic order.", "r²SCAN's large moments on Mn made several metals' volumes over 5% too large in our tests.", "r²SCAN puts the magnetic metals Cr, Fe and Co too low in energy beside many of their compounds, so this crystal's energy above the hull may be too high."], "caution": "Some of these results are doubtful; see the notes after them.", "values": {"magnetic_order": "antiferromagnetic", "kind_of_order_is_decided_in_this_method": true, "net_moment_μB_per_formula_unit": 0.0, "site_moments_μB": {"Mn": [3.02, -3.02, 2.86, -2.86], "Fe": [3.02, -3.02], "N": [0.09, -0.09]}, "list_of_orders": [{"order": "the ground state's order (spins opposed in 1/3 of the Mn–Mn pairs at 2.76 Å, 1/3 of the Fe–Mn pairs at 2.76 Å and 1/3 of the bridged Mn–Mn pairs at 3.91 Å)", "energy_meV_per_magnetic_atom": -32}, {"order": "parallel spins", "energy_meV_per_magnetic_atom": 0}, {"order": "spins opposed in 2/3 of the Mn–Mn pairs at 2.76 Å, 1/3 of the Fe–Mn pairs at 2.76 Å and 1/3 of the bridged Mn–Mn pairs at 3.91 Å", "energy_meV_per_magnetic_atom": 15.7}, {"order": "spins opposed in half of the Mn–Mn pairs at 2.76 Å, half of the Fe–Mn pairs at 2.76 Å and all of the bridged Mn–Mn pairs at 3.91 Å", "energy_meV_per_magnetic_atom": 124}, {"order": "Fe opposed to Mn (spins opposed in none of the Mn–Mn pairs at 2.76 Å, all of the Fe–Mn pairs at 2.76 Å and none of the bridged Mn–Mn pairs at 3.91 Å)", "energy_meV_per_magnetic_atom": 156}]}, "structure": {"cell": {"a": 3.914}, "sites": [["Mn", "3c", 0, 0.5, 0.5], ["Fe", "1a", 0, 0, 0], ["N", "1b", 0.5, 0.5, 0.5]], "relaxed_in": "r²SCAN", "starting_structure": "a calculated one from the Alexandria database"}, "ground_state": {"method": "r²SCAN", "program": "dft", "energy_above_hull_meV_per_atom": 50}, "notes_on_the_results": {"notes": ["By their coarse meshes of k-points, the list's energies can be several meV off.", "Spins are opposed in 1/3 of the Fe–Mn pairs at 2.77 Å and in 1/3 of the Mn–Mn pairs at 2.77 Å. The spins form (100) layers 2.0 Å apart, two up and two down. The pairs that N bridges at over 140° are Mn–N–Mn at 3.91 Å (180°), 1/3 opposed.", "This is the lowest state found from nine collinear starts. The list's distances and energies, per Mn or Fe atom, are from rougher runs with fewer k-points, on the structure relaxed from parallel spins. With the two compared states relaxed and with the full k-points, this state lies 37 meV per Mn or Fe atom below parallel spins. The list leaves out further states, from +28 up.", "By our own fit to the orders' energies, the couplings compete. So a non-collinear order, which this search leaves out, may be lower.", "In its magnetic order, a distortion strains the crystal by up to 0.7% and shifts atoms by up to 0.03 Å, which is averaged out in the structure that is given. Before that averaging, 2/3 of Mn has 2 N at 1.96 Å and 1/3 has 2 N at 1.92 and 1.96 Å."]}}